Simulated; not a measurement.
{"formula": "LaCoSeO6", "space_group": "P312", "property": "dielectric response", "method": {"name": "r²SCAN+U (U = 2.3 eV on Co) perturbation theory, at 0 K", "program": "dft", "known_error": "In our tests against measurements, in r²SCAN without a U, electronic permittivities under 5, in transition metals' compounds, were typically 10% off (4 crystals), and static ones under 20 were 4% off (85, mostly measured at room temperature)."}, "notes": ["The indices and the reflectance, at normal incidence, hold well below the gap and above the vibrations, and the polarisability is by Clausius and Mossotti's relation. A single permittivity is a mean over directions, and the single index and the reflectance follow from the mean electronic permittivity. The principal indices are listed lowest first, and the birefringence is their spread.", "Tensors have x along a and y in the plane of a and b, and a Born tensor is that of the atom at its site's listed position, with a row for each direction of the field.", "The listed frequencies are harmonic, at Γ and transverse, with each degenerate set given once. Stability away from Γ wasn't calculated.", "The static permittivity is for a cell that keeps its shape, so it leaves out any part from a piezoelectric strain.", "The remaining notes are on the crystal's structure and ground state.", "In a compound of low-spin Fe, Co or Ni without moments, the gap in r²SCAN+U can be too wide as well as too narrow."], "structure": {"cell": {"a": 4.898, "c": 5.225}, "sites": [["La", "1a", 0, 0, 0], ["Co", "1d", "1/3", "2/3", 0.5], ["Se", "1f", "2/3", "1/3", 0.5], ["O", "6l", 0.383, 0.0144, 0.6968]], "relaxed_in": "r²SCAN+U (U = 2.3 eV on Co)", "starting_structure": "a guess, made by putting other elements into another crystal's structure, and relaxing or resizing it with learned potentials"}, "values": {"static_permittivity": 14.5, "electronic_permittivity": 4.49, "ionic_permittivity": 9.99, "refractive_index": 2.12, "principal_refractive_indices": [2.009, 2.173, 2.173], "birefringence": 0.164, "reflectance_below_the_gap": 0.129, "electronic_polarisability_Å3_per_formula_unit": 13.9, "static_permittivity_tensor": [[14.9, 0, 0], [0, 14.9, 0], [0, 0, 13.6]], "electronic_permittivity_tensor": [[4.72, 0, 0], [0, 4.72, 0], [0, 0, 4.04]], "born_charges_e": [{"site": "La", "mean": 4.67, "tensor": [[4.09, 0, 0], [0, 4.09, 0], [0, 0, 5.83]]}, {"site": "Co", "mean": 2.07, "tensor": [[2.42, 0, 0], [0, 2.42, 0], [0, 0, 1.37]]}, {"site": "Se", "mean": 4.92, "tensor": [[5.55, 0, 0], [0, 5.55, 0], [0, 0, 3.66]]}, {"site": "O", "mean": -1.94, "tensor": [[-1.8, 0.08, 0.77], [-0.02, -2.22, -0.09], [0.82, 0.1, -1.81]]}], "infrared_active_frequencies_cm-1": [120, 148, 262, 266, 318, 376, 416, 502, 535, 575, 576, 627, 697], "permittivity_that_each_adds": [4.11, 2.21, 0.08, 0.33, 0.09, 0.23, 0.31, 1.9, 0.03, 0.12, 0.24, 0.33, 0.01], "other_optical_frequencies_cm-1": [379, 618, 738], "highest_polar_longitudinal_frequency_cm-1": 743}, "ground_state": {"method": "r²SCAN+U", "program": "dft", "energy_above_hull_meV_per_atom": 38, "magnetic_order": "none"}, "notes_on_the_results": {"notes": ["Of the 9.99 that the ions add to the mean permittivity, 4.11 comes from the vibration at 120 cm⁻¹ (kinetic energy 62% La, 19% O and 11% Se), 2.21 from that at 148 cm⁻¹ (51% La and 37% O) and 1.90 from that at 502 cm⁻¹ (71% O and 21% Co). The polar vibrations' mean frequency, weighted by what each adds and taken over inverse squares, is 157 cm⁻¹.", "The lowest optical vibration's kinetic energy is 62% La, 19% O and 11% Se, and the highest one's 100% O."]}, "run_times": {"this_property": ["r²SCAN+U DFPT Γ-point phonons, permittivity and Born charges with their ground state (9 atoms, 150 k-points, further k-points of its own for the field's response): 19 s on 16 vCPUs (AMD EPYC)."]}}